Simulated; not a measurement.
{"formula": "LaCoRhSn2", "space_group": "P4/nmm", "property": "magnetic moments under pressure", "method": {"name": "r²SCAN, from cells of slightly less and more volume with the shape and atoms relaxed, at 0 K", "program": "dft", "known_error": "In our tests of r²SCAN on three strongly magnetic metals, the net moment's fall with pressure was within 12% of the measured one in two of them, but three times too small in YFe₂, and in 29 crystals whose d ln m/d ln V was 1 or more, another meta-GGA found no magnetic order in half, and typically differed by a factor of two in the rest."}, "notes": ["The values leave out spin–orbit coupling.", "The remaining notes are on the crystal's structure and ground state.", "r²SCAN puts the magnetic metals Cr, Fe and Co too low in energy beside many of their compounds, so one that has been made can seem unstable, most of all where that element is among its competing phases.", "r²SCAN can give a metal moments that are too large, or that the real one lacks, and can choose the wrong order."], "caution": "The crystal's structure or ground state is in some doubt; see the notes after the results.", "structure": {"origin_choice": 2, "cell": {"a": 4.46, "c": 10.595}, "sites": [["La", "2c", 0.25, 0.25, 0.2539], ["Co", "2c", 0.25, 0.25, 0.6303], ["Rh", "2a", 0.75, 0.25, 0], ["Sn", "2b", 0.75, 0.25, 0.5], ["Sn", "2c", 0.25, 0.25, 0.8683]], "relaxed_in": "r²SCAN", "starting_structure": "a calculated one from the Open Quantum Materials Database"}, "values": {"log_moment_slope_with_log_volume": 2.41, "hydrostatic_bulk_modulus_GPa": 95.6}, "ground_state": {"method": "r²SCAN", "program": "dft", "energy_above_hull_meV_per_atom": 124, "magnetic_order": "antiferromagnetic"}, "notes_on_the_results": {"notes": ["With 2% less and more volume (steps of 0.02 in ln V), and the shape and atoms relaxed, in the same magnetic order, the pressure changes by +2.03 and −1.79 GPa, which is a bulk modulus of 95.6 GPa. Each 1% of volume changes a by 0.30% and c by 0.39%.", "The integral of the spin density's size, which is 0.37 μB per atom, changes by −4.99% when squeezed and by +4.63% when stretched, so d ln m/d ln V is 2.41.", "The remaining notes are on the crystal's structure and ground state.", "In its magnetic order, a distortion strains the crystal by up to 0.5%, which is averaged out in the structure that is given."]}, "run_times": {"this_property": ["r²SCAN relaxation in a fixed cell, 6 runs (20 atoms, 216 k-points, spin-polarised): from 49 s to 3.9 min (both of those: 3 steps) on 16 vCPUs, summing to 15 min."]}}